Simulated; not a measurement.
{"formula": "Li2PtAl", "space_group": "F-43m", "property": "relaxed structure and formation energy", "method": {"name": "r²SCAN", "program": "our DFT code", "known_error": "On alloys and other crystals with few anions or none in our tests, it missed measured formation enthalpies by 0.05 eV per atom and volumes by 1.5% on average. Its competing phases and elements may have used one too. Put on one zero, their energies agreed within 0.13 meV per atom in nine of ten, but about one magnetic run in fifty ended in another state."}, "notes": ["A learned potential took the relaxation's first steps, and DFT finished it. No distortion of lower symmetry was looked for, except any that an order of spins or orbitals brings, so the crystal may be unstable against one.", "The values with spin–orbit coupling rest on a further run, with no atom moved. All the others leave it out. In our tests on six compounds, our DFT code and VASP differed by 0.01 eV per atom on average in the coupling's effect on the formation energy.", "The hull is built from a list of measured and predicted phases of these elements, in the same method. Most of those were relaxed by a learned potential and then loosely by DFT, which in a few left the potential's cell as it was.", "In our tests the cohesive energies of 22 transition metals missed by 0.4 eV per atom on average, and a compound carries its elements' errors in proportion.", "The states at the Fermi level are averaged over about 0.1 eV.", "A label such as Li1 counts that element's sites, in the structure's order.", "The formation energy is relative to bcc Li, fcc Pt and fcc Al.", "Our list of phases has no other structure of this formula, so none was compared."], "values": {"formation_energy_eV_per_atom": -0.728, "energy_above_hull_meV_per_atom": 0, "cohesive_energy_eV_per_atom": 3.83, "band_gap_eV": 0.0, "states_at_fermi_level_per_eV_per_atom": 0.33, "unenhanced_sommerfeld_coefficient_mJ_per_K2_per_mol_of_atoms": 0.78, "density_g_per_cm3": 7.21, "volume_Å3_per_atom": 13.58, "magnetic_order": "none", "formation_energy_with_spin_orbit_eV_per_atom": -0.714, "band_gap_with_spin_orbit_eV": 0.0, "states_at_fermi_level_with_spin_orbit_per_eV_per_atom": 0.32, "dimensions_of_bonding": 3, "is_polar": false, "nearest_neighbours_Å": {"Li–Al": 2.6, "Li–Li": 2.6, "Li–Pt": 2.6}, "neighbours": {"Li1": "4 Li at 2.60 Å, 4 Al at 2.60 Å and 6 Pt at 3.01 Å", "Li2": "4 Li at 2.60 Å, 4 Pt at 2.60 Å and 6 Al at 3.01 Å", "Pt": "10 Li (4 at 2.60 and 6 at 3.01 Å) and 4 Al at 2.60 Å", "Al": "10 Li (4 at 2.60 and 6 at 3.01 Å) and 4 Pt at 2.60 Å"}, "lowest_mixture_of_other_formulas": [{"formula": "Li5Pt2Al", "space_group": "P-4m2", "share_of_atoms": 0.5, "formation_energy_eV_per_atom": -0.594, "structure_is_by_analogy": true}, {"formula": "Li3Pt2Al3", "space_group": "R3m", "share_of_atoms": 0.5, "formation_energy_eV_per_atom": -0.826, "structure_is_by_analogy": true}], "energy_above_that_mixture_meV_per_atom": -18}, "measured": ["Measured at an unlisted temperature: a = 5.996 Å (Czybulka et al., Journal of the Less-Common Metals 161, 303, 1990; COD 1523428). The relaxed volume is 0.8% larger.", "Measured: volume 13.47 Å³/atom (diffraction)."], "structure": {"cell": {"a": 6.012}, "sites": [["Li", "4a", 0, 0, 0], ["Li", "4c", 0.25, 0.25, 0.25], ["Pt", "4b", 0.5, 0.5, 0.5], ["Al", "4d", 0.75, 0.75, 0.75]], "relaxed_in": "r²SCAN", "before_relaxation": {"source": "a measured one from the Crystallography Open Database", "space_group": "F-43m", "cell": {"a": 5.996}, "sites": [["Li", "4a", 0, 0, 0], ["Li", "4c", 0.25, 0.25, 0.25], ["Pt", "4b", 0.5, 0.5, 0.5], ["Al", "4d", 0.75, 0.75, 0.75]]}}, "notes_on_the_results": {"notes": ["The relaxed crystal is itself among the listed phases, one from the Materials Project, and the Materials Project or the COD lists a sample in its space group.", "No moments survive from a start with parallel spins."]}, "run_times": {"relaxation_and_ground_state": ["Our DFT code, r²SCAN single point, 3 runs (4 atoms): from 3 s (6×6×6 k-mesh, spin-polarised) to 5 s (9×9×9 k-mesh, light settings) on 4 vCPUs (AMD EPYC), summing to 12 s.", "Our DFT code, r²SCAN relaxation, 2 runs (4 atoms): 4 s (9×9×9 k-mesh, 4 steps) and 10 s (16×16×16 k-mesh, 5 steps) on 4 vCPUs (AMD EPYC).", "Our DFT code, r²SCAN single point with band energies (4 atoms, 9×9×9 k-mesh, bands at 145 k-points): 7 s on 4 vCPUs (AMD EPYC).", "Our DFT code, r²SCAN single point with density of states (4 atoms, 14×14×14 k-mesh): 6 s on 4 vCPUs (AMD EPYC).", "Our DFT code, r²SCAN+SOC single point with density of states (4 atoms, 14×14×14 k-mesh): 7 s on 16 vCPUs (AMD EPYC).", "Together these used 4.5 vCPU-minutes."]}}